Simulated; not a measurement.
{"formula": "AgMgScF6", "space_group": "P-31c", "property": "band gap under pressure", "method": {"name": "r²SCAN, from cells of slightly less and more volume with the shape and atoms relaxed, at 0 K", "program": "dft", "known_error": "In our tests of r²SCAN on nine mostly stiff crystals without moments, the gap's dE/d ln V was on average 1.0 eV from the measured one and its dE/dP 7 meV per GPa, though a soft crystal's error per GPa can be many times that."}, "notes": ["The remaining notes are on the crystal's structure and ground state.", "r²SCAN puts Cu's and Ag's filled d levels too high, so such a compound's gap is typically 1 to 2 eV too narrow, and can close."], "structure": {"cell": {"a": 5.403, "c": 9.994}, "sites": [["Ag", "2b", 0, 0, 0], ["Mg", "2c", "1/3", "2/3", 0.25], ["Sc", "2d", "2/3", "1/3", 0.25], ["F", "12i", 0.0044, 0.3758, 0.1436]], "relaxed_in": "r²SCAN", "starting_structure": "a calculated one from the Alexandria database"}, "values": {"gap_slope_with_pressure_meV_per_GPa": -34.7, "gap_slope_with_log_volume_eV": 1.5, "least_direct_gap_slope_with_log_volume_eV": 1.44, "hydrostatic_bulk_modulus_GPa": 43.1}, "ground_state": {"method": "r²SCAN", "program": "dft", "energy_above_hull_meV_per_atom": 52, "band_gap_eV": 3.66, "magnetic_order": "none"}, "notes_on_the_results": {"notes": ["With 2% less and more volume (steps of 0.02 in ln V), and the shape and atoms relaxed, the pressure changes by +0.90 and −0.82 GPa, which is a bulk modulus of 43.1 GPa. Each 1% of volume changes a by 0.07% and c by 0.87%.", "The r²SCAN gap changes by −29 meV when squeezed and by +31 meV when stretched, so dE/d ln V is 1.50 eV and dE/dP is −34.7 meV per GPa.", "The least direct gap changes by −28 meV when squeezed and by +30 meV when stretched, so its dE/d ln V is 1.44 eV and its dE/dP is −33.3 meV per GPa."]}, "run_times": {"this_property": ["r²SCAN relaxation in a fixed cell, 5 runs (18 atoms, 196 k-points): from 8 s (1 step) to 14 s (3 steps) on 16 vCPUs (AMD EPYC), summing to 50 s.", "r²SCAN single point with band energies, 3 runs (18 atoms, 48 k-points, bands at 31 k-points): 10 to 13 s each on 4 vCPUs (AMD EPYC), summing to 35 s.", "Together these used 16 vCPU-minutes."]}}